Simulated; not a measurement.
{"formula": "LiNbS2", "space_group": "P6_3/mmc", "property": "elastic stiffness", "method": {"name": "r²SCAN, from the stresses under strains of about 1% with the atoms relaxed, at 0 K", "program": "dft", "known_error": "In our tests of r²SCAN on semiconductors and insulators without moments, the bulk modulus was typically 6% from the measured one (167 crystals), and the shear modulus 4%, mostly too high (57)."}, "notes": ["The constants are the independent ones, in Voigt's notation, with x along a and y in the plane of a and b.", "The first three moduli are a polycrystal's, as Hill's means of Reuss's and Voigt's bounds, and they give the sound speeds and the Debye temperature. The hydrostatic bulk modulus is a single crystal's, in the limit of zero pressure. The minimum conductivity is Cahill's estimate of what vibrations alone would carry in the same solid fully disordered, at high temperature, and isn't the crystal's.", "An elastically stable crystal can still have unstable vibrations."], "structure": {"cell": {"a": 3.371, "c": 12.891}, "sites": [["Li", "2a", 0, 0, 0], ["Nb", "2b", 0, 0, 0.25], ["S", "4f", "1/3", "2/3", 0.1281]], "relaxed_in": "r²SCAN", "starting_structure": "a measured one from the Crystallography Open Database"}, "values": {"bulk_modulus_GPa": 86.5, "shear_modulus_GPa": 61.5, "young_modulus_GPa": 149, "poisson_ratio": 0.21, "elastically_stable": true, "elastic_constants_GPa": {"C11": 204, "C12": 54.9, "C13": 35.0, "C33": 139, "C44": 49.6}, "density_g_per_cm3": 4.29, "hydrostatic_bulk_modulus_GPa": 84.5, "bulk_modulus_bounds_GPa": [84.5, 88.5], "shear_modulus_bounds_GPa": [60.2, 62.9], "universal_anisotropy_index": 0.27, "bulk_over_shear_modulus": 1.41, "young_moduli_along_x_y_z_GPa": [184, 184, 130], "linear_compressibilities_along_x_y_z_per_TPa": [3.1, 3.1, 5.63], "longitudinal_sound_speed_km_per_s": 6.27, "transverse_sound_speed_km_per_s": 3.79, "mean_sound_speed_km_per_s": 4.19, "debye_temperature_K": 496, "minimum_lattice_thermal_conductivity_W_per_m_K": 1.2}, "ground_state": {"method": "r²SCAN", "program": "dft", "energy_above_hull_meV_per_atom": 0, "magnetic_order": "none"}, "notes_on_the_results": {"notes": ["The remaining notes are on the crystal's structure and ground state.", "At its size, the gap in r²SCAN is typically 20 to 40% too narrow, by our tests, and can be under half the real one."]}, "run_times": {"this_property": ["r²SCAN relaxation in a fixed cell for the elastic constants, 5 runs (8 atoms, 576 k-points): from 5 s (1 step) to 13 s (3 steps) on 16 vCPUs (AMD EPYC), summing to 45 s."]}}